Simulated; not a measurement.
{"formula": "C13H20O7", "space_group": "P2_1", "property": "relaxed structure and formation energy", "method": {"name": "r²SCAN+rVV10", "program": "dft", "known_error": "On molecular and organic crystals with hydrogen in our tests, none with a Hubbard U, it put 14 formation energies 0.1 eV per atom below their measured enthalpies, and made volumes 5% too small, on average. Its competing phases and elements may have used any of our builds. Put on one zero, their energies agreed within 0.13 meV per atom in nine of ten, but about one magnetic run in fifty ended in another state."}, "notes": ["The hull is built from a list of measured and predicted phases of these elements, in the same method. Most of those were relaxed by a learned potential and then loosely by DFT, which in a few left the potential's cell as it was.", "The formation energy leaves out zero-point energy, which matters with so much hydrogen.", "The cohesive energy is relative to free atoms, and not to free molecules.", "An organic compound can lie far above the hull and still keep, since its bonds change only over high barriers.", "The groups are judged by their atoms' distances, and leave out bonds to metals.", "A label such as C1 counts that element's sites, in the structure's order.", "The formation energy is relative to graphite, H₂ molecules and O₂ molecules.", "Our list of phases has no other structure of this formula, so none was compared.", "In a crystal of molecules, the gap in r²SCAN+rVV10 was typically 35 to 45% narrower than by G₀W₀ in our tests."], "values": {"formation_energy_eV_per_atom": -0.368, "energy_above_hull_meV_per_atom": 240, "cohesive_energy_eV_per_atom": 4.54, "band_gap_eV": 4.94, "gap_is_direct": true, "least_direct_gap_eV": 4.94, "density_g_per_cm3": 1.45, "volume_Å3_per_atom": 8.23, "magnetic_order": "none", "covalent_groups_of_non_metals_per_formula_unit": {"C13H20O7": 1}, "dimensions_of_bonding": 0, "is_polar": true, "nearest_neighbours_Å": {"C–H": 1.08, "C–O": 1.21}, "neighbours": {"C1, C3, C4 and C6": "3 H at 1.09 to 1.10 Å and 1 O at 1.42 to 1.43 Å", "C2 and C9": "1 H at 1.10 to 1.11 Å, 2 O at 1.39 to 1.43 Å and 1 C at 1.50 to 1.52 Å", "C5": "1 H at 1.09 Å and 3 C (2 at 1.52 and 1 at 1.54 Å)", "C7": "1 H at 1.09 Å, 1 O at 1.45 Å and 2 C at 1.53 and 1.54 Å", "C8": "2 H at 1.09 Å (108° apart) and 2 C at 1.50 and 1.52 Å (C–C–C 104°)", "C10": "2 O at 1.21 and 1.35 Å (121° apart) and 1 C at 1.50 Å", "C11": "2 O at 1.40 and 1.43 Å and 2 C at 1.50 and 1.53 Å", "C12 and C13": "1 H at 1.08 Å and 2 C (1 at 1.32 and 1 at 1.50 Å) (C–C–C 110°)", "H1, H2, H3, H4, H5, H6, H7, H8, H9, H10, H11, H12, H13, H14, H15, H16, H17, H18, H19 and H20": "1 C at 1.08 to 1.11 Å", "O1, O2, O3, O4, O5 and O7": "2 C at 1.35 to 1.45 Å (111 to 115° apart)", "O6": "1 C at 1.21 Å"}, "lowest_mixture_of_other_formulas": [{"formula": "H2O", "space_group": "R-3", "share_of_atoms": 0.525, "formation_energy_eV_per_atom": -1.067, "structure_is_from": "the Materials Project"}, {"formula": "C", "share_of_atoms": 0.287}, {"formula": "CH4", "space_group": "I-43m", "share_of_atoms": 0.188, "formation_energy_eV_per_atom": -0.258, "structure_is_from": "the Materials Project"}], "energy_above_that_mixture_meV_per_atom": 240}, "structure": {"cell": {"a": 7.497, "b": 9.901, "c": 9.104, "beta": 103.03}, "sites": [["C", "2a", 0.0378, 0, 0.2427], ["C", "2a", 0.0435, 0.6775, 0.6126], ["C", "2a", 0.1275, 0.5458, 0.207], ["C", "2a", 0.1935, 0.2927, 0.5524], ["C", "2a", 0.2455, 0.6948, 0.6873], ["C", "2a", 0.2591, 0.2159, -0.0023], ["C", "2a", 0.2726, 0.8065, 0.8074], ["C", "2a", 0.3545, 0.7454, 0.5761], ["C", "2a", 0.3588, 0.695, 0.1732], ["C", "2a", 0.3758, 0.8944, 0.6069], ["C", "2a", 0.4234, 0.7742, 0.9465], ["C", "2a", 0.421, 0.8388, 0.191], ["C", "2a", 0.4563, 0.8838, 0.0635], ["H", "2a", -0.0021, 0.5467, 0.2419], ["H", "2a", 0.0269, 0.6005, 0.5224], ["H", "2a", 0.0796, 0.9348, 0.3416], ["H", "2a", 0.1044, 0.4775, 0.8132], ["H", "2a", 0.1245, 0.9796, 0.1644], ["H", "2a", 0.1099, 0.495, 0.0978], ["H", "2a", 0.1469, 0.8291, 0.8438], ["H", "2a", 0.1558, 0.1873, 0.0586], ["H", "2a", 0.174, 0.2522, 0.6598], ["H", "2a", 0.2296, 0.4912, 0.2909], ["H", "2a", 0.2493, 0.3945, 0.5694], ["H", "2a", 0.2142, 0.307, 0.9322], ["H", "2a", 0.2881, 0.2278, 0.5099], ["H", "2a", 0.2871, 0.7287, 0.4581], ["H", "2a", 0.2786, 0.1349, 0.9209], ["H", "2a", 0.2986, 0.5993, 0.7386], ["H", "2a", 0.4309, 0.8939, 0.2955], ["H", "2a", 0.449, 0.6241, 0.2481], ["H", "2a", 0.4906, 0.7004, 0.5965], ["H", "2a", 0.504, 0.983, 0.0402], ["O", "2a", 0.0222, 0.3022, 0.4465], ["O", "2a", 0.0602, 0.1384, 0.2829], ["O", "2a", 0.181, 0.6834, 0.1966], ["O", "2a", 0.3238, 0.9262, 0.7356], ["O", "2a", 0.3636, 0.6613, 0.0209], ["O", "2a", 0.4313, 0.9802, 0.5342], ["O", "2a", 0.4228, 0.2396, 0.1092]], "relaxed_in": "r²SCAN+rVV10", "before_relaxation": {"source": "a measured one from the Crystallography Open Database", "space_group": "P2_1", "cell": {"a": 7.823, "b": 10.05, "c": 9.163, "beta": 102.92}, "sites": [["C", "2a", 0.0301, 0, 0.241], ["C", "2a", 0.0486, 0.6795, 0.621], ["C", "2a", 0.1325, 0.5564, 0.2003], ["C", "2a", 0.1938, 0.2911, 0.5267], ["C", "2a", 0.243, 0.6991, 0.6892], ["C", "2a", 0.2738, 0.2204, 0.005], ["C", "2a", 0.2738, 0.8089, 0.8092], ["C", "2a", 0.3421, 0.7495, 0.5748], ["C", "2a", 0.3607, 0.6986, 0.1716], ["C", "2a", 0.3697, 0.8954, 0.6083], ["C", "2a", 0.4212, 0.7769, 0.9454], ["C", "2a", 0.4214, 0.8405, 0.1881], ["C", "2a", 0.4544, 0.8848, 0.0627], ["H", "2a", 0.012, 0.5557, 0.2143], ["H", "2a", 0.0329, 0.6122, 0.5387], ["H", "2a", 0.0783, 0.9509, 0.3335], ["H", "2a", 0.0933, 0.4757, 0.7961], ["H", "2a", 0.0964, 0.9776, 0.1654], ["H", "2a", 0.137, 0.5099, 0.1072], ["H", "2a", 0.1625, 0.8258, 0.8427], ["H", "2a", 0.1807, 0.1965, 0.0562], ["H", "2a", 0.1936, 0.2318, 0.6115], ["H", "2a", 0.2097, 0.5114, 0.2849], ["H", "2a", 0.2355, 0.3794, 0.564], ["H", "2a", 0.2405, 0.3016, 0.9462], ["H", "2a", 0.2717, 0.2549, 0.4663], ["H", "2a", 0.2725, 0.7357, 0.4715], ["H", "2a", 0.2906, 0.1478, 0.9383], ["H", "2a", 0.2958, 0.6136, 0.7338], ["H", "2a", 0.4341, 0.8914, 0.2773], ["H", "2a", 0.4411, 0.64, 0.2446], ["H", "2a", 0.4559, 0.7029, 0.5861], ["H", "2a", 0.4937, 0.9722, 0.0479], ["O", "2a", 0.0197, 0.3017, 0.4364], ["O", "2a", 0.043, 0.1388, 0.2704], ["O", "2a", 0.1893, 0.6904, 0.1922], ["O", "2a", 0.322, 0.9268, 0.7375], ["O", "2a", 0.367, 0.665, 0.0202], ["O", "2a", 0.4253, 0.9792, 0.5372], ["O", "2a", 0.4336, 0.243, 0.1135]]}}, "measured": ["Measured at 123 K: a = 7.823 Å, b = 10.050 Å, c = 9.163 Å and β = 102.92° (Macabeo et al., Organic & biomolecular chemistry, 2011; COD 7151861). The relaxed volume is 6.2% smaller. In the measured cell, the relaxed fractional coordinates put every atom but H within 0.24 Å of its measured place, and every H within 0.55 Å. A measured place of H is often rough, above all where it was found with X-rays, which hardly see H and put it too near the atom that it is bonded to."], "notes_on_the_results": {"notes": ["DFT reaches this structure both by itself and after a learned potential has taken the relaxation's first steps. No distortion of lower symmetry was looked for, except any that an order of spins or orbitals brings, so the crystal may be unstable against one.", "Its volume ends 6% smaller than in the measured structure from which it began. The calculation leaves out thermal and zero-point expansion.", "The strongest bonds, judged by their lengths, form separate C₁₃H₂₀O₇ groups, and the shortest contact between those is H–H at 2.07 Å. Between atoms other than H it is C–O at 3.23 Å.", "No moments survive from a start with parallel spins.", "The band gap is direct, at a point near k = (0.27, 0, 0.07). The valence bands are as high at Γ, to within 0.01 eV. The conduction bands are as low at the zone-boundary point k = (0.5, 0, 0), to within 0.01 eV. Here k is in the reciprocal axes of the conventional cell."]}, "run_times": {"relaxation_and_ground_state": ["The learned potential PET-MAD, first guess at the structure, which DFT may not use (80 atoms): 64 s on 4 vCPUs (AMD EPYC).", "r²SCAN+rVV10 single point, 2 runs (80 atoms, 16 k-points, spin-polarised): 14 to 18 s each on 16 vCPUs (AMD EPYC).", "r²SCAN+rVV10 relaxation, 3 runs (80 atoms): from 20 s (60 k-points, 2 steps) to 41 s (16 k-points, 15 steps) on 16 vCPUs (AMD EPYC), summing to 90 s.", "r²SCAN+rVV10 single point with band energies, 2 runs (80 atoms, 16 k-points): 31 s (bands at 69 k-points) and 49 s (bands at 25 k-points) on 16 vCPUs (AMD EPYC).", "Together these used 58 vCPU-minutes."]}}